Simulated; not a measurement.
{"formula": "Sr2Ir3O8", "space_group": "C2/m", "property": "vacancy", "of": {"defect": "Ir vacancy", "site": ["Ir", "4h", 0, 0.2546, 0.5], "charge": 0}, "method": {"name": "r²SCAN supercell, relaxed in a fixed cell", "program": "dft", "known_error": "In 25 pure metals the vacancy's energy was 0.3 eV from the measured one on average and up to 1.1 eV off, and five vacancies other than O's in compounds with a gap were 0.2 to 1.1 eV too low; no alloy or metallic compound was checked, and of magnetic compounds only two oxides, whose O vacancies were 0.3 and 0.9 eV too high."}, "notes": ["Those differ slightly, which adds to the error of any difference between the runs, and can by itself fail a check.", "It is in an antiferromagnetic supercell of 78 atoms that repeats every 10.7 Å.", "In the compound the chemical potential of Ir is at most its element's, and wherever it is lower, the vacancy costs less by as much.", "This functional tends to spread holes that may really be localised, with a distortion and a deep level, and no starting structure was made to localise a single one.", "Only the neutral defect was calculated, though in a crystal with a gap a charged one may cost less.", "An element's sites are numbered in the order in which the structure lists them.", "The values leave out spin–orbit coupling.", "The remaining notes are on the crystal's structure and ground state.", "The ground state's two gaps alone don't show whether spin–orbit coupling has inverted the bands.", "The magnetic orders were compared without spin–orbit coupling, which is strong on Ir, and can change which is lowest.", "r²SCAN can choose the wrong magnetic order, or give one to a crystal that really has none."], "caution": "The crystal's structure or ground state is in some doubt; see the notes after the results.", "structure": {"cell": {"a": 11.358, "b": 6.361, "c": 5.391, "beta": 110.76}, "sites": [["Sr", "4i", 0.2801, 0, 0.8325], ["Ir", "2a", 0, 0, 0], ["Ir", "4h", 0, 0.2546, 0.5], ["O", "4i", 0.0918, 0, 0.4088], ["O", "4i", 0.4013, 0, 0.5409], ["O", "8j", 0.097, 0.2189, 0.8868]], "relaxed_in": "r²SCAN", "starting_structure": "a calculated one from the Alexandria database"}, "values": {"formation_energy_with_its_atom_put_in_its_element_eV": 1.67, "the_same_with_no_atom_moved_eV": 5.36, "element_as": "fcc Ir (space group Fm-3m)", "change_of_net_moment_muB": 1.2}, "ground_state": {"method": "r²SCAN", "program": "dft", "energy_above_hull_meV_per_atom": 27, "magnetic_order": "antiferromagnetic"}, "notes_on_the_results": {"notes": ["Of the sites that DFT relaxed, the cheapest is Ir2.", "Relaxing moves the nearest atoms: 6 O by 0.32 to 0.72 Å outwards. The distances that shorten by 0.4 Å or more, to under 3.6 Å, are 1 O–Sr from 3.85 to 3.06 Å, 1 O–Sr from 4.02 to 3.17 Å, 1 O–Sr from 3.92 to 3.48 Å and 2 O–O from 3.19 to 2.69 Å.", "The crystal's gap in r²SCAN is 0.23 eV, and the vacancy leaves 1.0 holes in the valence band or near it.", "A learned potential (PET-OMat) gave DFT its first guesses, and found no other low minimum by pushing the atoms around this vacancy. 19 further starting structures for DFT had a new bond or two between the vacancy's anions, or one anion moved into the empty site. Those gave no clearly lower form. Also relaxed: Ir2 from the undistorted crystal, 0.05 eV higher (its largest move is O's 0.56 Å and its shortest new contact is O–Sr at 3.29 Å); Ir1 from a starting structure with bonded anions, 0.57 eV higher (its largest move is O's 0.40 Å); Ir1 from a starting structure with an anion in the empty site, 0.70 eV higher (its largest move is O's 0.40 Å); Ir1 from its first guess, 0.73 eV higher; Ir1 from a starting structure with an anion in the empty site, 0.76 eV higher; Ir1 from a starting structure with bonded anions, 0.78 eV higher; Ir2 from a starting structure with bonded anions, 2.15 eV higher; Ir2 from a starting structure with an anion in the empty site, 2.75 eV higher; Ir2 from a starting structure with bonded anions, 2.90 eV higher; Ir2 from a starting structure with bonded anions, 2.95 eV higher; Ir1 from a starting structure with bonded anions, 3.69 eV higher; Ir2 from a starting structure with bonded anions, 5.25 eV higher; and 1 more.", "The remaining notes are on the crystal's structure and ground state.", "In its magnetic order, a distortion strains the crystal by up to 0.9% and shifts atoms by up to 0.04 Å, which is averaged out in the structure that is given.", "Without a U, the gap in r²SCAN of a compound with moments on an open d shell can be several times too narrow."]}, "run_times": {"this_property": ["The learned potential PET-OMat, relaxations of a supercell with a vacancy (77 atoms, 2 defect positions): 2.8 min on 16 vCPUs (AMD EPYC).", "r²SCAN relaxation in a fixed cell, 20 runs (12 k-points, spin-polarised): from 72 s (77 atoms, 6 steps) to 6.1 min (77 atoms, 15 steps) on 16 vCPUs (AMD EPYC), summing to 68 min.", "r²SCAN single point, 20 runs (77 atoms, spin-polarised): from 45 s (12 k-points) to 4.3 min (48 k-points) on 16 vCPUs (AMD EPYC), summing to 32 min.", "r²SCAN single point, 6 runs (77 atoms, 12 k-points, spin-polarised): 4.0 to 5.0 min each on 16 vCPUs (AMD EPYC), summing to 27 min.", "r²SCAN single point, 2 runs (26 atoms, spin-polarised): 58 s (36 k-points) and 84 s (144 k-points) on 4 vCPUs (AMD EPYC 9R45).", "r²SCAN relaxation in a fixed cell, 4 runs (77 atoms, 12 k-points, spin-polarised): from 32 min (11 steps) to 69 min (21 steps) on 16 vCPUs (AMD EPYC), summing to 3.4 h.", "r²SCAN relaxation in a fixed cell (77 atoms, 12 k-points, spin-polarised, 21 steps): 2.5 h on 32 vCPUs (AMD EPYC).", "r²SCAN relaxation in a fixed cell, with its SCF unconverged (77 atoms, 12 k-points, spin-polarised, 1 step): 20 min on 16 vCPUs (AMD EPYC).", "Together these used 175 vCPU-hours.", "Its runs, timed or not, include those on the perfect crystal, but not any shared ones behind its element's energy."]}}